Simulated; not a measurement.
{"property": "adsorption energy beyond DFT", "adsorbate": "F", "adsorbate_name": "fluorine atom", "adsorbate_formula": "F", "surface": "Ru(0001), with a quarter layer of O in hcp hollows (2×2)", "series": ["Adsorption of single atoms on Ru(0001), with a quarter layer of O in hcp hollows (2×2), changing the element", "Adsorption of the radicals CH3, NH2, OH and F on Ru(0001), with a quarter layer of O in hcp hollows (2×2), changing the element", "Adsorption of F on metals with adsorbed O, changing the metal, with its usual cover of O", "Adsorption of F on the metals, nitrides and oxides that meet in selective deposition, changing the surface", "Adsorption of F on Ru(0001), changing how the surface is ended"], "definition": "The energy of the slab with one adsorbate, less those of the relaxed clean slab and the free adsorbate, so that a negative one means binding. It has no zero-point, thermal or spin–orbit term.", "slab": "The slab was cut from the bulk crystal, with 4 atomic layers. The lowest 2 are held at the bulk's places. Its cell has 64 Ru and 4 O, and one adsorbate on one side, which is 0.99 per nm².", "structures": "A value beyond DFT is from single points on r²SCAN+rVV10's lattice and structures, and not at its own minimum. The structure with the adsorbate is the lowest found in which it stays whole, from poses that learned potentials proposed. It is bonded to 1 Ru of the surface.", "methods": {"RPA": "Exact exchange and the RPA's correlation on PBEsol's orbitals, with PAW, cutoffs of 570 eV for the orbitals and 200 eV for the response, and the DFT code's own corrections for that cutoff and for the mesh. It takes the whole slab, without spin, in a cell 22 Å high, with a shifted 2×2 mesh, and the free adsorbate in a box, spin-polarised, with 1 unpaired electron. The slab has Fermi–Dirac smearing of 0.1 eV.", "the functionals": "Plane-wave PAW DFT, with a dipole correction and Gaussian smearing of 0.2 eV, extrapolated to none. r²SCAN+rVV10 relaxed the slabs at a cutoff of 570 eV with a shifted 2×2 mesh, and their energies are single points with a shifted 3×3 mesh. rev-vdW-DF2, vdW-DF2 and RPBE each relaxed the lowest structure and its references again, with no search of its own (so a looser form may be lower in it) and with the slab scaled to its own lattice, at 510 eV (570 for vdW-DF2). The free adsorbate is in a box, at Γ with 0.01 eV of smearing. The DFT code's cutoffs are the middle of a smooth edge, and its single points have its search for lower electronic states. The slab's runs have no spin, and that with the adsorbate was tested for a magnetic state."}, "known_errors": {"beyond DFT": "This sort of face and adsorbate is unchecked against measurements. Against 14 measured energies of H, O, I, CH₃, CO and NO on late transition metals, RPA erred by 0.12 eV (6%) on average, which met our marks; r²SCAN+rVV10 erred by 0.54 eV (27%) in the same cases. In tests of convergence alone, a finer mesh or a higher response cutoff moved the RPA by 0.01 eV (1%) on average.", "the functionals": "This sort of face wasn't checked against measurements. On others r²SCAN+rVV10 mostly bound small adsorbates too strongly, with mean errors of 23% for atoms, radicals and CO on bare metals, 31% for other molecules there and 41% on bare conducting compounds. Against the RPA on its own structures, on Cu, Ru, Mo and TiN, r²SCAN+rVV10 bound molecules more strongly by 0.42 eV on average (44%, in 38 cases), and atoms and radicals by 0.45 eV (12%, in 17). rev-vdW-DF2 did so by 21% and 13%. In 70 random cases, two searches that were at least as thorough as this one differed by over 0.05 eV in five (by up to 1.2 eV, or about 50%), and in a sixth only one of them found a minimum with the molecule whole. So a lower structure is missed in a few per cent or more. In 25 cases, 1.3 to 2 times the area moved the energy by 0.02 eV on average (1%), and 0.19 at most. On ten metallic faces two more held layers moved CO's and O's energies by 0.06 eV on average (2%), and by 0.13 at most."}, "adsorption_energy_eV": {"RPA": -3.22, "r²SCAN+rVV10": -4.08, "rev-vdW-DF2": -4.21, "vdW-DF2": -3.96, "RPBE": -3.73}, "agreement": "All the methods agree on the sign.", "structure": {"about": "In Å, from the slab's nearest atom, with z along the outward normal.", "cell_ang": [[10.788, 0.0, 0.0], [-5.394, 9.343, 0.0], [0.0, 0.0, 24.0]], "adsorbate": ["F -0.01 0.00 1.92"], "nearest_atoms_of_the_slab": ["Ru 0.00 0.00 0.00", "O -2.69 -1.56 1.17", "O 0.01 3.11 1.17", "O 2.70 -1.56 1.17", "Ru -2.71 0.09 0.05", "Ru -1.44 2.30 0.05", "Ru -1.27 -2.40 0.06", "Ru 1.44 2.30 0.06", "Ru 1.28 -2.40 0.05", "Ru 2.71 0.09 0.05"]}, "run_times": ["the RPA on PBEsol's orbitals, in the DFT code, 2 runs (1 to 69 atoms): 12 to 176 s each on one H100.", "the RPA on PBEsol's orbitals, in the DFT code (68 atoms): 154 s on one H200."]}